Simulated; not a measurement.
{"formula": "MgCoF5", "space_group": "C2/c", "property": "magnetic ground state among collinear orders", "method": {"name": "r²SCAN+U (U = 2.3 eV on Co)", "program": "dft", "known_error": "On oxides and halides with a U in our tests, it told rightly whether a magnet has a net moment or is an antiferromagnet in 158 of 184, missed measured ordered moments by 0.3 μB on average, and gave an order to 10 of 11 that really have none. Its competing phases and elements may have used one too. Put on one zero, their energies agreed within 0.13 meV per atom in nine of ten, but about one magnetic run in fifty ended in another state."}, "notes": ["The moments are spins alone, and a site's is that within a sphere whose radius is about 0.4 of its atom's shortest bond.", "A label such as F2 counts that element's sites, in the structure's order.", "In our tests on five chlorides and bromides, the gap in r²SCAN with a U was up to 1.5 eV too narrow. We have tested no fluoride, whose gap may be several eV too narrow."], "caution": "Some of these results are doubtful; see the notes after them.", "values": {"magnetic_order": "antiferromagnetic", "kind_of_order_is_decided_in_this_method": true, "net_moment_μB_per_formula_unit": 0.0, "site_moments_μB": {"Co": [3.12, -3.12], "F2": [0.08, -0.08], "F3": [0.15, -0.15]}, "list_of_orders": [{"order": "the ground state's order (spins opposed in all of the Co–Co pairs at 3.64 Å, half at 5.17 Å and half at 5.19 Å)", "energy_meV_per_magnetic_atom": -14.6}, {"order": "spins opposed in all of the Co–Co pairs at 3.64 Å, none at 5.17 Å and all at 5.19 Å", "energy_meV_per_magnetic_atom": -14.2}, {"order": "spins opposed in all of the Co–Co pairs at 3.64 Å, all at 5.17 Å and none at 5.19 Å", "energy_meV_per_magnetic_atom": -13.6}, {"order": "spins opposed in half of the Co–Co pairs at 3.64 Å, half at 5.17 Å and all at 5.19 Å", "energy_meV_per_magnetic_atom": -7.8}, {"order": "parallel spins", "energy_meV_per_magnetic_atom": 0}]}, "structure": {"cell": {"a": 8.385, "b": 6.11, "c": 7.275, "beta": 116.06}, "sites": [["Mg", "4e", 0, 0.4682, 0.25], ["Co", "4a", 0, 0, 0], ["F", "4e", 0, 0.1259, 0.25], ["F", "8f", 0.0223, 0.3072, 0.955], ["F", "8f", 0.2413, 0.0366, 0.6326]], "relaxed_in": "r²SCAN+U (U = 2.3 eV on Co)", "starting_structure": "a calculated one from the Materials Project"}, "ground_state": {"method": "r²SCAN+U", "program": "dft", "energy_above_hull_meV_per_atom": 37}, "notes_on_the_results": {"notes": ["By their coarse meshes of k-points, the list's energies can be several meV off.", "Spins are opposed in all of the Co–Co pairs at 3.64 Å and in half at 5.17 Å. The spins form alternating (1 1 −2) layers, 3.1 Å apart.", "This is the lowest state found from nine collinear starts. The list's distances and energies, per Co, are from rougher runs with fewer k-points, on the structure relaxed from parallel spins. With the full k-points, and relaxed only where that promised a gain, this state lies 14.5 meV per Co below parallel spins. Relaxing this order promised next to no gain, so its structure is the one to which the parallel start relaxed. The list leaves out further states, from −6.8 up.", "The electrons with a U may settle in several states, and this is the lowest that a search found in this cell."]}}